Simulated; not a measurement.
{"formula": "AgI", "space_group": "P6_3mc", "property": "second-order optical susceptibility", "method": {"name": "r²SCAN perturbation theory to third order, for the electrons at low frequency with the ions held, on the structure from r²SCAN+rVV10", "program": "The DFT code, with our own scripts for the figures over directions", "known_error": "In our tests on 17 crystals with gaps over 1.5 eV in r²SCAN, a main entry was typically 15% from the one measured with infrared light and at worst 3 times it, in NaNO₂, and small entries were far rougher."}, "notes": ["The response has local fields but no excitons, and keeps r²SCAN's own gap, which is about 1.9 eV on its k-mesh, though a mesh can miss the band edges.", "d is half of χ⁽²⁾, in Voigt's notation with x along a and z along c. Symmetry, and Kleinman's at low frequency, gives the entries that aren't listed, and all change sign in the inverted crystal.", "A powder's d is Kurtz and Perry's root mean square over orientations, which ignores phase matching. The largest d is a size, without its sign.", "The values leave out spin–orbit coupling.", "The remaining notes are on the crystal's structure and ground state.", "A real form can lie above another if it is made at high pressure or temperature. DFT can also misrank two forms, as r²SCAN puts rutile above anatase, and hcp Co above bcc.", "r²SCAN+rVV10 puts Cu's and Ag's filled d levels too high, so such a compound's gap is typically 1 to 2 eV too narrow, and can close.", "With spin–orbit coupling a gap in r²SCAN+rVV10 is usually too narrow, so it needn't be nearer the real one than the gap without."], "structure": {"cell": {"a": 4.605, "c": 7.539}, "sites": [["Ag", "2b", "1/3", "2/3", 0], ["I", "2b", "1/3", "2/3", 0.3742]], "relaxed_in": "r²SCAN+rVV10", "starting_structure": "a measured one from the Crystallography Open Database"}, "values": {"powder_d_pm_per_V": 2.39, "largest_d_with_pump_and_harmonic_polarised_alike_pm_per_V": 3.58, "light_polarised_for_that_d": "along c", "d_pm_per_V": {"d33": 3.58, "d31": -2.39}, "refractive_indices_for_light_polarised": {"across c": 2.155, "along c": 2.172}, "miller_ratio_pm_per_V": 0.048}, "measured": ["Measured: refractive index 2.21 (hexagonal, at 589 nm, in the basal plane, 298 K).", "Measured: refractive index 2.229 (hexagonal, at 589 nm, along c).", "Measured: refractive index 2.21 (iodyrite, single crystal, at 589 nm, in the basal plane).", "Measured: refractive index 2.22 (hexagonal, at 589 nm, along c, 298 K).", "Measured: refractive index 2.104 (β, single crystal, at 1318 nm, in the basal plane, 298 K)."], "ground_state": {"method": "r²SCAN+rVV10", "program": "dft", "energy_above_hull_meV_per_atom": 22, "magnetic_order": "none"}, "notes_on_the_results": {"notes": ["Miller's ratio is the powder's d over the cube of the mean linear susceptibility. The run bounds its own numerical error at 0.02 pm/V in an entry of d.", "The remaining notes are on the crystal's structure and ground state.", "The crystal lies 22 meV per atom above another structure of this formula, one from the Materials Project in space group P6_3mc too but with its atoms arranged differently."]}, "run_times": {"this_property": ["r²SCAN DFPT Raman tensors and χ⁽²⁾ with their ground state (4 atoms, 75 k-points, 320-point k-mesh for the density and further k-points of its own for the field's response): 61 s on 16 vCPUs (AMD EPYC)."]}}